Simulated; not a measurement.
{"formula": "ZnSe", "space_group": "F-43m", "property": "the gap in a hybrid made for molecules, with unscreened exchange at long range", "method": {"name": "a long-range corrected hybrid, starting from the crystal as relaxed in r²SCAN", "program": "dft", "settings": {"hybrid": "CAM-B3LYP"}, "run_in": "CAM-B3LYP", "as_run": ["The DFT code calculated the crystal as relaxed in r²SCAN, with no atom moved, in CAM-B3LYP, which has 19% exact exchange at short range and 65% at long range, with parameters fitted to molecules."], "in_general": "CAM-B3LYP (Yanai et al., 2004) and LC-ωPBE (Vydrov and Scuseria, 2006) lack a crystal's screening. Spin–orbit coupling and zero-point motion are left out. Allowing for those, in our tests CAM-B3LYP's gaps were 1 to 3 eV too wide in semiconductors and main-group oxides, and LC-ωPBE's 4 to 5, reaching 5 and 7 with partly filled d shells. CAM-B3LYP was within about 1 eV in alkali halides and alkaline-earth fluorides. The DFT code gives the levels and the moments. Our own scripts find the band edges, taking levels between the k-mesh's points from a like hybrid of shorter range."}, "notes": ["The DFT code calculated the crystal as relaxed in r²SCAN, with no atom moved, in CAM-B3LYP, which has 19% exact exchange at short range and 65% at long range, with parameters fitted to molecules."], "structure": {"cell": {"a": 5.666}, "sites": [["Zn", "4a", 0, 0, 0], ["Se", "4c", 0.25, 0.25, 0.25]], "relaxed_in": "r²SCAN", "starting_structure": "a measured one from the Crystallography Open Database"}, "values": {"band_gap_by_CAM-B3LYP_in_eV": 4.89}, "notes_on_the_results": {"notes": ["Band gap (CAM-B3LYP): 4.89 eV, direct, at Γ. r²SCAN's own gap is 1.86 eV, and direct."]}, "run_times": {"this_calculation": ["CAM-B3LYP single point (2 atoms, 6×6×6 k-mesh): 11 s on 16 vCPUs (Intel Xeon)."]}}